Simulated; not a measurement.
{"series": "Pt between the atoms in different crystals, at a charge of 0, as a scatterer of heat", "what_changes": "the host, in order of its own conductivity", "about": "These values are gathered from the members' own records, and the series may have further members that aren't given here. A pair of members is compared in the methods that have both. The methods disagree on it if two put it in opposite orders, each by more than any stated margin, and it's otherwise too close to tell if one is within that margin. Signs are counted likewise. A percentage is null where the mean size is within the margin. Agreement between methods doesn't show that they're right.", "quantities": [{"quantity": "the thermal resistivity that 1e20 defects per cm³ add at 300 K, in m K/kW", "methods_and_checks": ["Each value is from VASP's force constants in that method, our T-matrix for one defect, and phono3py's Boltzmann equation, with our own sum over the three lowest branches. HSE06 and PBEsol take part of their force constants from r²SCAN, so the three aren't independent. Scattering by free carriers is left out, and for dopants that give them the measured added resistivity is typically four times r²SCAN's. For other impurities r²SCAN's is typically off by a factor of 1.6, either way. Both missed our pass mark of 1.5. Defects nearly always lower the conductivity, so the tally of signs says little here."], "members": [{"member": "GaAs", "note": "It's rough in every method, for a reason that its own record gives.", "r²SCAN": 33.3, "HSE06": 31.4, "PBEsol": 38.1}, {"member": "Ge", "note": "It's rough in HSE06 and PBEsol, for a reason that its own record gives.", "r²SCAN": 21.5, "HSE06": 21.1, "PBEsol": 27.1}, {"member": "InP", "note": "It's rough in every method, for a reason that its own record gives.", "r²SCAN": 72.1, "HSE06": 63.3, "PBEsol": 67.0}, {"member": "ordered SiGe", "note": "It's rough in every method, for a reason that its own record gives.", "r²SCAN": 25.4, "HSE06": 23.8, "PBEsol": 27.1}, {"member": "Si", "note": "It's rough in every method, for a reason that its own record gives. ", "r²SCAN": 14.8, "HSE06": 13.8, "PBEsol": 20.3}, {"member": "β-Si3N4", "note": "Our conductivity of pure β-Si3N4 is 1.5 to 2 times the measured one.", "r²SCAN": 4.59, "HSE06": 4.38, "PBEsol": 5.76}, {"member": "AlN", "r²SCAN": 10.2, "HSE06": 10.2, "PBEsol": 10.9}, {"member": "4H-SiC", "r²SCAN": 8.96, "HSE06": 8.7, "PBEsol": 9.2}], "agreement": {"all methods": {"on_each_member's_sign": {"agree": 8, "disagree": 0}, "on_each_pair's_order": {"agree": 27, "disagree": 0, "too_close_to_tell": 1}}, "HSE06 against r²SCAN": {"on_each_member's_sign": {"agree": 8, "disagree": 0}, "on_each_pair's_order": {"agree": 28, "disagree": 0}, "mean_difference": -1.77, "mean_absolute_difference_as_percent_of_the_mean_size": 7.4, "mean_absolute_difference_in_changes_between_members_as_percent_of_their_mean_size": 11.5}, "PBEsol against r²SCAN": {"on_each_member's_sign": {"agree": 8, "disagree": 0}, "on_each_pair's_order": {"agree": 27, "disagree": 0, "too_close_to_tell": 1}, "mean_difference": 1.83, "mean_absolute_difference_as_percent_of_the_mean_size": 13.0, "mean_absolute_difference_in_changes_between_members_as_percent_of_their_mean_size": 17.6}}}, {"quantity": "the fall in the conductivity, as a mean over directions, at 300 K with 1e20 defects per cm³, in per cent", "methods_and_checks": ["Each value is from VASP's force constants in that method, our T-matrix for one defect, and phono3py's Boltzmann equation, with our own sum over the three lowest branches. HSE06 and PBEsol take part of their force constants from r²SCAN, so the three aren't independent. Scattering by free carriers is left out, and for dopants that give them the measured added resistivity is typically four times r²SCAN's. For other impurities r²SCAN's is typically off by a factor of 1.6, either way. Both missed our pass mark of 1.5. Defects nearly always lower the conductivity, so the tally of signs says little here."], "members": [{"member": "GaAs", "note": "It's rough in every method, for a reason that its own record gives.", "r²SCAN": 58.9, "HSE06": 59.6, "PBEsol": 58.5}, {"member": "Ge", "note": "It's rough in HSE06 and PBEsol, for a reason that its own record gives.", "r²SCAN": 55.4, "HSE06": 57.3, "PBEsol": 56.8}, {"member": "InP", "note": "It's rough in every method, for a reason that its own record gives.", "r²SCAN": 82.1, "HSE06": 81.6, "PBEsol": 77.9}, {"member": "ordered SiGe", "note": "It's rough in every method, for a reason that its own record gives.", "r²SCAN": 76.4, "HSE06": 76.0, "PBEsol": 74.4}, {"member": "Si", "note": "It's rough in every method, for a reason that its own record gives. ", "r²SCAN": 70.1, "HSE06": 69.8, "PBEsol": 72.1}, {"member": "β-Si3N4", "note": "Our conductivity of pure β-Si3N4 is 1.5 to 2 times the measured one.", "r²SCAN": 48.8, "HSE06": 47.6, "PBEsol": 48.7}, {"member": "AlN", "r²SCAN": 77.6, "HSE06": 77.4, "PBEsol": 77.0}, {"member": "4H-SiC", "r²SCAN": 78.7, "HSE06": 79.8, "PBEsol": 79.2}], "agreement": {"margin": 1.0, "all methods": {"on_each_member's_sign": {"agree": 8, "disagree": 0}, "on_each_pair's_order": {"agree": 26, "disagree": 1, "too_close_to_tell": 1}}, "HSE06 against r²SCAN": {"on_each_member's_sign": {"agree": 8, "disagree": 0}, "on_each_pair's_order": {"agree": 28, "disagree": 0}, "mean_difference": 0.138, "mean_absolute_difference_as_percent_of_the_mean_size": 1.1, "mean_absolute_difference_in_changes_between_members_as_percent_of_their_mean_size": 8.0}, "PBEsol against r²SCAN": {"on_each_member's_sign": {"agree": 8, "disagree": 0}, "on_each_pair's_order": {"agree": 26, "disagree": 1, "too_close_to_tell": 1}, "mean_difference": -0.425, "mean_absolute_difference_as_percent_of_the_mean_size": 2.0, "mean_absolute_difference_in_changes_between_members_as_percent_of_their_mean_size": 15.5}}}]}